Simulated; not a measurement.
{"formula": "PtCu", "space_group": "R-3m", "property": "electron–phonon coupling and superconductivity", "method": {"name": "Harmonic phonons and their coupling to the electrons by linear response in PBEsol, with spin–orbit coupling, and then the isotropic Eliashberg equations, with an assumed μ* of 0.13, the conventional value (arXiv:cond-mat/9604124), which we take at the phonons' root mean square energy", "program": "dft", "known_error": "In our tests on 11 heavy superconductors it gave 0.4 to 3.4 times the measured transition temperatures, and typically 0.8 times."}, "notes": ["The mesh of phonons stands for a supercell 12 Å wide. The electrons' smearing of 0.4 eV, with which the phonons were calculated, can hide a weak charge-density wave. For the sums over the Fermi surface, the phonons and their coupling were interpolated onto a much denser mesh.", "A transition temperature of zero means that none was found down to 0.1 K.", "It's in PBEsol since the DFT code's linear response in r²SCAN doesn't take spin–orbit coupling."], "caution": "Some of these results are doubtful; see the notes after them.", "structure": {"cell": {"a": 2.72, "c": 12.748}, "sites": [["Pt", "3a", 0, 0, 0], ["Cu", "3b", 0, 0, 0.5]], "relaxed_in": "r²SCAN", "starting_structure": "a calculated one from the Materials Project"}, "values": {"electron_phonon_coupling_lambda": 0.15, "lambda_by_the_element_that_moves": {"Pt": 0.09, "Cu": 0.06}, "three_lowest_branches_share_of_lambda_percent": 64, "most_strongly_coupled_share_of_the_zone_that_gives_half_of_lambda_percent": 33, "superconducting_temperature_K": 0.0, "superconducting_temperature_at_other_mu_star_K": {"0.10": 0, "0.16": 0}, "superconducting_temperature_anisotropic_K": 0.0, "sommerfeld_coefficient_with_phonon_enhancement_mJ_per_K2_per_mol_of_formula_units": 2.2, "states_of_both_spins_at_fermi_level_per_eV_per_atom": 0.4, "plasma_energy_eV": 6.4, "root_mean_square_fermi_speed_1e6_m_per_s": 0.71, "coupling_weighted_logarithmic_mean_phonon_energy_meV": 16, "coupling_weighted_root_mean_square_phonon_energy_meV": 17, "lambda_times_mean_square_phonon_energy_meV2": 45, "phonon_energy_below_which_half_of_lambda_lies_meV": 17, "highest_phonon_energy_meV": 31}, "measured": ["Measured on CuPt (Fm-3m): Sommerfeld coefficient 0.825 mJ/(K²·mol of atoms) (disordered)."], "ground_state": {"method": "r²SCAN", "program": "dft", "energy_above_hull_meV_per_atom": 0, "magnetic_order": "none"}, "notes_on_the_results": {"notes": ["The values aren't for the structure given, but for the one to which it relaxes again in PBEsol without spin–orbit coupling, where its volume is 1.6% smaller.", "With an eighth of the points on the mesh for the Fermi surface, λ comes out within 1%. The full mesh's density of states is within 3% of the converged one. The phonons' own mesh wasn't refined. The phonons were calculated directly at none of the wavevectors that would double the primitive cell, so an instability there could be missed.", "The remaining notes are on the crystal's structure and ground state.", "Learned potentials relaxed some other structures of this formula and put them higher, and DFT didn't calculate them, so one may still be lower."]}, "run_times": {"this_property": ["PBEsol single point (2 atoms, 338 k-points): 4 s on 4 vCPUs (AMD EPYC).", "PBEsol relaxation, 2 runs (2 atoms, 6 steps): 10 s (4,000 k-points) and 24 s (8,788 k-points) on 4 vCPUs (AMD EPYC).", "PBEsol+SOC DFPT electron–phonon coupling with its ground state, Boltzmann resistivity and Eliashberg equations (2 atoms, 1,323 k-points, 49-point q-mesh, 49,000-point fine k- and q-mesh): 43 min on 60 vCPUs (Intel Xeon).", "Together these used 43 vCPU-hours."]}}